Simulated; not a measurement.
{"formula": "SrCoSbO5", "space_group": "C2/c", "property": "band gap and magnetic moments under pressure", "method": {"name": "r²SCAN+U (U = 2.3 eV on Co), from cells of slightly less and more volume with the shape and atoms relaxed, at 0 K", "program": "dft", "known_error": "In our tests of r²SCAN on nine mostly stiff crystals without moments, the gap's dE/d ln V was on average 1.0 eV from the measured one and its dE/dP 7 meV per GPa, though a soft crystal's error per GPa can be many times that, and those tests say nothing of a magnet's slopes."}, "notes": ["The slopes leave out spin–orbit coupling, which can change them.", "The remaining notes are on the crystal's structure and ground state.", "In our tests on oxides, the gap in r²SCAN with a U missed measured ones by 0.5 eV on average, and was about as often too wide as too narrow.", "r²SCAN+U can choose the wrong magnetic order, or give one to a crystal that really has none."], "caution": "Some of these results are doubtful; see the notes after them.", "values": {"gap_slope_with_pressure_meV_per_GPa": null, "gap_slope_with_log_volume_eV": null, "least_direct_gap_slope_with_log_volume_eV": null, "log_moment_slope_with_log_volume": 0.02, "hydrostatic_bulk_modulus_GPa": 105}, "structure": {"cell": {"a": 6.695, "b": 9.399, "c": 7.34, "beta": 111.77}, "sites": [["Sr", "4e", 0, 0.334, 0.25], ["Co", "4e", 0, 0.6823, 0.25], ["Sb", "4a", 0, 0, 0], ["O", "4e", 0, 0.0721, 0.25], ["O", "8f", 0.0955, 0.1951, 0.5988], ["O", "8f", 0.1908, 0.4426, 0.9256]], "relaxed_in": "r²SCAN+U (U = 2.3 eV on Co)", "starting_structure": "a calculated one from the Alexandria database"}, "ground_state": {"method": "r²SCAN+U", "program": "dft", "energy_above_hull_meV_per_atom": 57, "band_gap_eV": 1.66, "band_gap_with_spin_orbit_eV": 1.66, "magnetic_order": "antiferromagnetic"}, "notes_on_the_results": {"notes": ["With 2% less and more volume (steps of 0.02 in ln V), and the shape and atoms relaxed, in the same magnetic order, the pressure changes by +2.18 and −2.01 GPa, which is a bulk modulus of 105 GPa. Each 1% of volume changes a by 0.63%, b by 0.16% and c by 0.42%, and the angles too.", "The r²SCAN+U gap changes by +26 meV when squeezed and by −35 meV when stretched. Those make no single slope. The squeezed side alone gives a dE/d ln V of −1.31 eV and the stretched side −1.75, and neither counts as a result.", "The least direct gap changes by +27 meV when squeezed and by −36 meV when stretched. Those make no single slope. The squeezed side alone gives a dE/d ln V of −1.34 eV and the stretched side −1.81, and neither counts as a result.", "The integral of the spin density's size, which is 0.50 μB per atom, changes by −0.05% when squeezed and by +0.04% when stretched, so d ln m/d ln V is 0.02.", "In this method a strain lowers the structure's energy, so it is mechanically unstable, and these results are for it with its symmetry kept."]}, "run_times": {"this_property": ["r²SCAN+U relaxation in a fixed cell, 7 runs (32 atoms, 90 k-points, spin-polarised): from 48 s (2 steps) to 1.7 min (5 steps) on 16 vCPUs (AMD EPYC), summing to 8.1 min.", "r²SCAN+U single point with band energies, 3 runs (32 atoms, 90 k-points, bands at 34 k-points, spin-polarised): 38 to 39 s each on 16 vCPUs (AMD EPYC), summing to 1.9 min.", "Together these used 2.7 vCPU-hours."]}}